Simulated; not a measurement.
{"material": "amorphous P₁₄Se₄₇Te₃₉", "nominal_atomic_percent": {"P": 14.0, "Se": 47.0, "Te": 39.0}, "how_its_cells_were_made": "A learned potential (a NEP) cooled 6 melts of about 100 atoms (starting temperature 1200 K) at 0.7 K/ps, under 0.3 GPa, and another, PET-MAD, annealed them. VASP, in r²SCAN+rVV10 without spin, then relaxed each glass's atoms and volume at 0 K. The melts were cooled under a load, which was chosen to bring six trial glasses near their measured densities. So fast a quench leaves more disorder than a real glass has, and the composition may really crystallise or unmix.", "cell": "Number 4 of 6. One cell's values scatter about the glass's.", "atoms_in_the_cell": {"P": 14, "Se": 47, "Te": 39}, "structure": {"method": "A learned potential's quench, last relaxed in r²SCAN+rVV10 by our DFT code.", "cubic_cell_side_angstrom": 14.629, "positions_angstrom": {"P": [[2.61, 7.19, 3.29], [9.73, 8.85, 6.78], [8.24, 5.99, 0.6], [12.76, 7.76, 6.92], [10.84, 3.21, 9.93], [12.61, 0.59, 4.97], [3.91, 14.51, 5.38], [14.06, 13.75, 0.23], [3.95, 9.76, 9.7], [13.88, 13.54, 2.51], [12.59, 13.92, 12.14], [0.95, 8.42, 2.4], [0.27, 2.9, 5.49], [14.55, 5.16, 2.71]], "Se": [[1.06, 9.11, 0.24], [10.11, 4.45, 2.97], [7.7, 0.74, 13.78], [14.53, 3.99, 11.35], [10.42, 13.87, 11.66], [7.46, 4.35, 5.27], [12.58, 2.68, 5.8], [14.21, 13.57, 8.88], [14.13, 13.89, 5.64], [14.43, 7.68, 8.45], [1.97, 5.52, 1.74], [10.38, 11.04, 6.69], [13.1, 9.88, 6.13], [10.11, 8.06, 4.7], [3.32, 1.72, 4.29], [0.28, 5.18, 5.77], [10.48, 14.42, 5.38], [1.57, 13.57, 14.39], [4.83, 11.49, 1.82], [0.93, 10.52, 11.49], [10.96, 7.92, 8.4], [9.23, 2.55, 13.89], [4.22, 8.44, 7.85], [7.19, 5.76, 9.02], [7.57, 7.7, 1.93], [9.55, 1.7, 6.43], [12.8, 0.91, 2.7], [8.29, 10.2, 13.52], [6.97, 6.18, 13.32], [0.94, 2.3, 7.57], [13.67, 7.36, 2.91], [13.39, 8.81, 14.27], [7.56, 8.65, 7.4], [6.64, 8.93, 5.23], [5.64, 8.95, 11.04], [6.05, 13.4, 1.21], [5.07, 5.23, 0.04], [13.03, 12.13, 13.65], [5.56, 1.5, 13.25], [0.94, 10.36, 3.51], [6.39, 12.79, 11.76], [3.34, 12.76, 4.28], [13.03, 0.88, 13.85], [6.84, 4.55, 1.67], [13.57, 4.19, 0.89], [4.34, 8.24, 2.55], [2.21, 8.68, 10.73]], "Te": [[0.97, 9.17, 5.88], [10.33, 12.92, 0.82], [11.19, 5.21, 0.73], [7.21, 10.77, 10.22], [7.64, 0.3, 9.73], [4.03, 2.47, 0.55], [5.75, 4.02, 10.41], [3.24, 4.97, 9.5], [4.16, 10.52, 6.2], [9.52, 7.07, 11.83], [4.73, 10.11, 14.27], [3.84, 13.59, 8.19], [9.02, 3.63, 11.6], [12.07, 11.78, 2.6], [9.01, 9.71, 1.31], [3.06, 0.83, 10.06], [12.02, 5.7, 11.93], [0.69, 14.4, 11.09], [10.48, 11.9, 9.14], [6.36, 0.42, 5.43], [7.69, 11.21, 4.13], [2.52, 0.47, 1.91], [12.99, 2.05, 10.66], [3.75, 3.88, 6.85], [2.85, 5.54, 12.57], [11.36, 5.73, 4.8], [10.54, 9.57, 12.44], [1.92, 3.0, 13.13], [8.26, 13.77, 2.54], [4.07, 12.07, 12.45], [5.96, 2.1, 8.23], [13.58, 8.04, 11.83], [1.89, 11.62, 7.42], [13.32, 11.34, 9.92], [8.86, 4.7, 7.51], [7.51, 12.8, 6.48], [0.23, 4.87, 8.38], [10.26, 0.9, 8.89], [5.4, 5.71, 5.53]]}}, "density": {"method": "The volume that VASP's r²SCAN+rVV10 gave after the learned potential's quench.", "known_error": "It was about 4% under the measured density in 32 chalcogenide glasses and films.", "g_per_cm3": 4.84}, "thermal_conductivity": {"method": "Calculated by the harmonic theory of Allen and Feldman, in r²SCAN+rVV10 without spin, by our plane-wave PAW DFT code. That relaxed the cell's atoms again at its volume, to 0.003 eV/Å, and found its force constants by perturbation theory, at 300 eV and Γ. They were interpolated to 4×4×4 wavevectors. The long-ranged forces of the Born charges are left out in this cell, where the filled and empty levels at that k-point, which may be a defect's, lie within 0.5 eV, and the levels there are smeared by 0.05 eV. A mode's diffusivity sums its couplings to the others by the heat flux, and we gave that sum's delta function a Gaussian's standard deviation of 0.32 meV, which is four spacings of the lower half of the modes. The modes have Bose–Einstein statistics, and the structure is frozen at every temperature. Anharmonicity, the long free paths of sound waves, any electrons' heat and a film's interfaces are left out.", "known_error": "It usually reads low, and it failed its check on changes. For about 35 chalcogenide glasses and films at room temperature, it gave a median of about 0.75 of the measured value, and 0.6 to 1.15 for eight in ten. Most bulk selenides read about 0.7, as did Ge₂Sb₂Te₅, the best-measured film, while one laboratory's films and two Te-rich glasses mostly read high. It followed the changes among bulk Ge–Ga–Se glasses, but among like tellurides it did worse than assuming none. Other temperatures are unchecked, and many such glasses soften or crystallise below 600 K.", "cautions": ["Some of these results are doubtful; see the notes after them."], "at_300_k_w_per_m_k": 0.143, "along_x_y_and_z_at_300_k_w_per_m_k": [0.173, 0.115, 0.141], "by_temperature_w_per_m_k": {"100 K": 0.135, "150 K": 0.14, "200 K": 0.142, "250 K": 0.142, "300 K": 0.143, "400 K": 0.143, "500 K": 0.144, "600 K": 0.144}, "notes_on_the_results": {"cautions": ["In this cell, some interpolated modes away from Γ are imaginary, and are left out."]}}, "run_times": ["r²SCAN+rVV10 relaxation, perturbation theory and Allen–Feldman sums in our DFT code (100 atoms): 1,184 s on 16 vCPUs (AMD EPYC)."]}